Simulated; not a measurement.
{"formula": "Li4MnBr6F", "space_group": "F-43m", "property": "Bader charges", "method": {"name": "r²SCAN+U+rVV10 (U = 1.7 eV on Mn), with Bader's analysis of the density", "program": "our DFT code", "known_error": "In our tests on over 100 crystals, our DFT code's and VASP's mean charges of an element differed by 0.01 e in the median, and by about 0.3 e at most, in perchlorates, where our DFT code's match a calculation with all the electrons."}, "notes": ["A Bader charge is not an oxidation state: in a salt it's usually smaller, and in an alloy it also counts how the atoms share the space.", "Our own script averages the atoms' charges, and gives any maximum of the density on a bond between two like atoms of a non-metal or metalloid to those atoms.", "Electrons between the atoms, as in an electride, count as an atom's unless the density has a maximum there.", "The remaining notes are on the crystal's structure and ground state.", "r²SCAN+U+rVV10 can choose the wrong magnetic order, or give one to a crystal that really has none."], "caution": "The crystal's structure or ground state is in some doubt; see the notes after the results.", "values": {"mean_charges_e": {"Li": 0.9, "Mn": 1.43, "Br": -0.68, "F": -0.93}, "mean_basin_volumes_Å3": {"Li": 3.7, "Mn": 10.8, "Br": 39.2, "F": 19.8}}, "structure": {"cell": {"a": 10.645}, "sites": [["Li", "16e", 0.3517, 0.3517, 0.3517], ["Mn", "4a", 0, 0, 0], ["Br", "24f", 0.242, 0, 0], ["F", "4c", 0.25, 0.25, 0.25]], "relaxed_in": "r²SCAN+U+rVV10 (U = 1.7 eV on Mn)", "starting_structure": "a calculated one, made by putting other elements into a structure from the Materials Project or the Crystallography Open Database and relaxing it with the learned potential PET-OMat"}, "ground_state": {"method": "r²SCAN+U+rVV10", "program": "our DFT code", "energy_above_hull_meV_per_atom": 104, "magnetic_order": "ferromagnetic"}, "notes_on_the_results": {"notes": ["The basins leave out 7% of the cell, where the density is under 0.001 electrons per bohr³.", "The remaining notes are on the crystal's structure and ground state.", "The Mn ions lie on a symmetry axis and, by a rough count from the net moment, may have their d level partly filled. Uniform strains that split it led to no clearly lower state, but no run started from a Jahn–Teller distortion that alternates from ion to ion. So r²SCAN+U+rVV10 could have missed a gap that needs such a distortion, or an order of the orbitals or charges.", "The ground state's Fermi level lies about 0.2 eV below a gap of about 3.1 eV, with 1 hole between them for every 12 atoms.", "The crystal comes out as a metal with its U, which suits insulators: a U favours moments, and an order of charges or orbitals that would open a gap can be missed."]}, "run_times": {"this_property": ["Our DFT code, r²SCAN+U+rVV10 single point with Bader charges (12 atoms, 8×8×8 k-mesh, spin-polarised): 27 s on 16 vCPUs (AMD EPYC)."]}}